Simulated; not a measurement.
{"formula": "ZrP2O7", "space_group": "Pnnm", "property": "relaxed structure and formation energy", "method": {"name": "r²SCAN", "program": "dft", "known_error": "On oxides and halides in our tests, it missed measured formation enthalpies by 0.07 eV per atom and volumes by 1% on average. Its competing phases and elements may have used any of our builds. Put on one zero, their energies agreed within 0.13 meV per atom in nine of ten, but about one magnetic run in fifty ended in another state."}, "notes": ["A learned potential took the relaxation's first steps, and DFT finished it. No distortion of lower symmetry was looked for, except any that an order of spins or orbitals brings, so the crystal may be unstable against one.", "The hull is built from a list of measured and predicted phases of these elements, in the same method. Most of those were relaxed by a learned potential and then loosely by DFT, which in a few left the potential's cell as it was.", "In our tests the cohesive energies of 22 transition metals missed by 0.4 eV per atom on average, and a compound carries its elements' errors in proportion.", "A label such as O1 counts that element's sites, in the structure's order.", "The formation energy is relative to ω-Zr (lower in r²SCAN than its usual form), black P (measured enthalpies usually start from red P or else from white P, which lies higher) and O₂ molecules.", "A real form can lie above another if it is made at high pressure or temperature. DFT can also misrank two forms, as r²SCAN puts rutile above anatase, and hcp Co above bcc.", "The gap in r²SCAN is typically 20 to 30% too narrow, by our tests."], "caution": "Some of these results are doubtful; see the notes after them.", "structure": {"cell": {"a": 6.797, "b": 8.482, "c": 5.442}, "sites": [["Zr", "2a", 0, 0, 0], ["P", "4g", 0.1889, 0.3932, 0], ["O", "2c", 0, 0.5, 0], ["O", "4g", 0.1189, 0.2242, 0], ["O", "8h", 0.198, 0.933, 0.2691]], "relaxed_in": "r²SCAN", "before_relaxation": {"source": "a measured one from the Crystallography Open Database", "space_group": "Pnnm", "cell": {"a": 6.639, "b": 8.313, "c": 5.341}, "sites": [["Zr", "2a", 0, 0, 0], ["P", "4g", 0.1871, 0.3908, 0], ["O", "2c", 0, 0.5, 0], ["O", "4g", 0.1092, 0.2222, 0], ["O", "8h", 0.2019, 0.9335, 0.271]]}}, "values": {"formation_energy_eV_per_atom": -2.84, "energy_above_hull_meV_per_atom": 19, "cohesive_energy_eV_per_atom": 6.07, "band_gap_eV": 4.9, "gap_is_direct": true, "least_direct_gap_eV": 4.9, "density_g_per_cm3": 2.81, "volume_Å3_per_atom": 15.69, "magnetic_order": "none", "dimensions_of_bonding": 3, "is_polar": false, "nearest_neighbours_Å": {"P–O": 1.51, "Zr–O": 2.07}, "neighbours": {"Zr": "6 O at 2.07 Å [ZrO₆ octahedron]", "P": "4 O (3 at 1.51 and 1 at 1.57 Å)", "O1": "2 P at 1.57 Å (180° apart)", "O2": "1 P at 1.51 Å and 1 Zr at 2.07 Å (P–O–Zr 175°)", "O3": "1 P at 1.51 Å and 1 Zr at 2.07 Å (P–O–Zr 169°)"}, "lowest_mixture_of_other_formulas": [{"formula": "ZrP4O12", "space_group": "Pca2_1", "share_of_atoms": 0.567, "formation_energy_eV_per_atom": -2.578, "structure_is_from": "the Materials Project"}, {"formula": "Zr2O(PO4)2", "space_group": "Cmce", "share_of_atoms": 0.433, "formation_energy_eV_per_atom": -3.089, "structure_is_from": "the Materials Project"}], "energy_above_that_mixture_meV_per_atom": -41}, "measured": ["Measured at 778 K: a = 6.639 Å, b = 8.313 Å and c = 5.341 Å (Acta Crystallographica B, 2000; COD 2102118). That crystal was hot, and may have another form when cold. The relaxed one has no thermal expansion. The relaxed volume is 6.4% larger. In the measured cell, the relaxed fractional coordinates put every atom within 0.07 Å of its measured place.", "Measured on ZrP2O7 (cubic, Pa-3): density 3.135 g/cm³.", "Measured on ZrP2O7 (Pbca): volume 14.01 Å³/atom (diffraction)."], "notes_on_the_results": {"notes": ["Its volume ends 6% larger than in the measured structure from which it began, which is beyond the usual error.", "Through its 6 O, Zr shares corners with 6 P. Through its 4 O, P shares corners with 3 Zr and 1 P (P–O–P 180°).", "The crystal lies 19 meV per atom above another structure of this formula, one built by analogy with a form of HfP₂O₇, in space group P2_1/c. That structure has a formation energy of −2.859 eV per atom and 15.0 Å³ per atom, and is listed with 40 atoms in its primitive cell. On its own mesh of k-points, that structure's gap is 5.2 eV in r²SCAN.", "The relaxed crystal is itself among the listed phases, one from the Materials Project, and the Materials Project or the COD lists a sample in its space group.", "No moments survive from a start with parallel spins.", "The band gap is direct, at Γ."]}, "run_times": {"relaxation_and_ground_state": ["The learned potential PET-MAD, first guess at the structure, which DFT may not use (20 atoms): 14 s on 4 vCPUs (AMD EPYC).", "r²SCAN single point, 2 runs (20 atoms): 10 s (36 k-points, spin-polarised) and 11 s (120 k-points) on 4 vCPUs (AMD EPYC).", "r²SCAN relaxation (20 atoms, 36 k-points, 4 steps): 6 s on 16 vCPUs (AMD EPYC).", "r²SCAN single point with band energies (20 atoms, 36 k-points, bands at 55 k-points): 8 s on 16 vCPUs (AMD EPYC).", "r²SCAN single point with band energies (20 atoms, 36 k-points, bands at 9 k-points): 8 s on 4 vCPUs (AMD EPYC).", "Together these used 6.6 vCPU-minutes."]}}